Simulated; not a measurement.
{"formula": "TiCuAu2", "space_group": "Pmmm", "property": "relaxed structure and formation energy", "method": {"name": "r²SCAN", "program": "our DFT code", "known_error": "On alloys and other crystals with few anions or none in our tests, it missed measured formation enthalpies by 0.05 eV per atom and volumes by 1.5% on average. Its competing phases and elements may have used any of our builds. Put on one zero, their energies agreed within 0.13 meV per atom in nine of ten, but about one magnetic run in fifty ended in another state."}, "notes": ["A learned potential took the relaxation's first steps, and DFT finished it. No distortion of lower symmetry was looked for, except any that an order of spins or orbitals brings, so the crystal may be unstable against one.", "The hull is built from a list of measured and predicted phases of these elements, in the same method. Most of those were relaxed by a learned potential and then loosely by DFT, which in a few left the potential's cell as it was.", "In our tests the cohesive energies of 22 transition metals missed by 0.4 eV per atom on average, and a compound carries its elements' errors in proportion.", "The states at the Fermi level are averaged over about 0.1 eV.", "A label such as Au1 counts that element's sites, in the structure's order.", "The formation energy is relative to ω-Ti (lower in r²SCAN than its usual form), fcc Cu and fcc Au.", "Our list of phases has no other structure of this formula, so none was compared.", "r²SCAN can give a metal moments that are too large, or that the real one lacks, and can choose the wrong order."], "caution": "Some of these results are doubtful; see the notes after them.", "values": {"formation_energy_eV_per_atom": -0.286, "energy_above_hull_meV_per_atom": 81, "cohesive_energy_eV_per_atom": 4.14, "band_gap_eV": 0.0, "states_at_fermi_level_per_eV_per_atom": 0.42, "unenhanced_sommerfeld_coefficient_mJ_per_K2_per_mol_of_atoms": 0.99, "density_g_per_cm3": 13.37, "volume_Å3_per_atom": 15.69, "magnetic_order": "antiferromagnetic", "kind_of_order_is_decided_in_this_method": false, "net_moment_μB_per_formula_unit": 0.0, "formation_energy_with_spin_orbit_eV_per_atom": -0.311, "band_gap_with_spin_orbit_eV": 0.0, "states_at_fermi_level_with_spin_orbit_per_eV_per_atom": 0.43, "dimensions_of_bonding": 3, "is_polar": false, "nearest_neighbours_Å": {"Cu–Au": 2.68, "Ti–Au": 2.8}, "neighbours": {"Ti": "8 Au at 2.80 Å and 4 Ti (1 at 2.82, 2 at 3.05 and 1 at 3.29 Å)", "Cu": "8 Au (4 at 2.68 and 4 at 2.69 Å) and 3 Cu (1 at 2.83 and 2 at 3.05 Å)", "Au1": "4 Cu at 2.69 Å, 4 Ti at 2.80 Å and 5 Au (1 at 2.98, 2 at 3.05 and 2 at 3.06 Å)", "Au2": "4 Cu at 2.68 Å, 4 Ti at 2.80 Å and 4 Au (2 at 3.05 and 2 at 3.06 Å)"}, "shortest_distances_of_other_pairs_Å": {"Ti–Cu": 3.38}, "lowest_mixture_of_other_formulas": [{"formula": "TiAu2", "space_group": "Cmcm", "share_of_atoms": 0.75, "formation_energy_eV_per_atom": -0.489, "structure_is_from": "our own calculations"}, {"formula": "Cu", "share_of_atoms": 0.25}], "energy_above_that_mixture_meV_per_atom": 81}, "structure": {"cell": {"a": 3.049, "b": 6.108, "c": 6.742}, "sites": [["Ti", "2m", 0, 0.2309, 0], ["Cu", "2n", 0, 0.2685, 0.5], ["Au", "2s", 0.5, 0, 0.279], ["Au", "2t", 0.5, 0.5, 0.2498]], "relaxed_in": "r²SCAN", "before_relaxation": {"source": "a calculated one from the Alexandria database", "space_group": "P4/mmm", "cell": {"a": 3.146, "c": 6.549}, "sites": [["Ti", "1a", 0, 0, 0], ["Cu", "1b", 0, 0, 0.5], ["Au", "2h", 0.5, 0.5, 0.2634]]}}, "notes_on_the_results": {"notes": ["The values with spin–orbit coupling rest on a further run, with no atom moved and the spins started along c. All the others leave it out. In our tests on six compounds, our DFT code and VASP differed by 0.01 eV per atom on average in the coupling's effect on the formation energy. The coupling's change in the states at the Fermi level is only rough, above all near a band's edge, since its tetrahedra aren't corrected for the bands' curvature.", "The crystal's relaxation began in space group P4/mmm with 4 atoms in the primitive cell, and didn't keep that symmetry.", "The magnetic order is undecided, since the lowest states are too close to rank with confidence.", "The pattern of the opposed spins is in doubt, since the order that was lowest in rougher runs seems to lack a change of structure by which the ground state gained.", "Against the structure on which the magnetic orders were first compared, the lowest one's relaxation shifts atoms by up to 0.12 Å."]}, "run_times": {"relaxation_and_ground_state": ["The learned potential PET-MAD, first guess at the structure, which DFT may not use (4 atoms): 9 s on 4 vCPUs (AMD EPYC).", "Our DFT code, r²SCAN single point, 10 runs: from 7 s (4 atoms, 486 k-points, light settings) to 34 s (16 atoms, 128 k-points, spin-polarised, light settings) on 4 vCPUs (Intel Xeon), summing to 2.9 min.", "Our DFT code, r²SCAN single point, 5 runs (spin-polarised): from 15 s (16 atoms, 128 k-points, light settings) to 78 s (16 atoms, 864 k-points) on 16 vCPUs (Intel Xeon), summing to 2.5 min.", "Our DFT code, r²SCAN relaxation (4 atoms, 576 k-points, spin-polarised, 7 steps): 23 s on 4 vCPUs (Intel Xeon).", "Our DFT code, r²SCAN relaxation, 5 runs (spin-polarised): from 18 s (4 atoms, 3,388 k-points, 6 steps) to 92 s (16 atoms, 144 k-points, 7 steps) on 16 vCPUs, summing to 3.6 min.", "Our DFT code, r²SCAN single point, 3 runs (16 atoms, 864 k-points, spin-polarised): 4.6 to 8.4 min each on 4 vCPUs (Intel Xeon), summing to 18 min.", "Our DFT code, r²SCAN single point, 2 runs (16 atoms, 1,568 k-points, spin-polarised): 1.8 to 2.6 min each on 16 vCPUs (Intel Xeon).", "Our DFT code, r²SCAN relaxation (16 atoms, 144 k-points, spin-polarised, 6 steps): 3.7 min on 4 vCPUs (Intel Xeon).", "Our DFT code, r²SCAN single point with band energies (16 atoms, 864 k-points, bands at 166 k-points, spin-polarised): 2.9 min on 16 vCPUs (Intel Xeon).", "Our DFT code, r²SCAN single point with density of states (16 atoms, 96 k-points, 768-point k-mesh for the density of states, spin-polarised): 42 s on 16 vCPUs (Intel Xeon).", "Our DFT code, r²SCAN+SOC single point with density of states (16 atoms, 96 k-points, 768-point k-mesh for the density of states): 55 s on 16 vCPUs (AMD EPYC).", "Together these used 5.7 vCPU-hours."]}}